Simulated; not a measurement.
{"formula": "Ag8Ga2Sn", "space_group": "Imm2", "property": "electric field gradients and quadrupole couplings", "method": {"name": "r²SCAN", "program": "dft", "known_error": "In our tests on 74 crystals, 83 quadrupole couplings of various elements lay typically 10% from the measured ones, and within 25% four times in five, though small ones can be far off."}, "notes": ["The gradients are for atoms at rest. Vzz is the tensor's principal value of largest size. A coupling is the size of eQVzz/h, for the isotope's tabulated quadrupole moment Q (Stone, IAEA, INDC(NDS)-0833, 2021). A site's number counts its element's sites in the structure's order.", "Spin–orbit coupling is left out, which can move the gradients at and beside Sn. In our tests it moved some heavy elements' by next to nothing, and Bi's in Bi₂Se₃ by over half.", "The remaining notes are on the crystal's structure and ground state.", "r²SCAN puts grey tin, the reference for Sn, about 0.1 eV per atom too far below white tin, the metal (against the real difference in Mehl et al., arXiv:2010.07168). So a metal's formation energy can be about 0.1 eV too high for each Sn atom, as our fit to measured intermetallics also finds, with a wide scatter. That changes its energy above the hull only where elemental Sn is a competing phase."], "caution": "Some of these results are doubtful; see the notes after them.", "values": {"sites": {"Ag1": {"Vzz_1e21_V_per_m2": -1.93, "asymmetry": 0.74}, "Ag2": {"Vzz_1e21_V_per_m2": -2.69, "asymmetry": 0.08}, "Ag3": {"Vzz_1e21_V_per_m2": 1.84, "asymmetry": 0.98}, "Ag4": {"Vzz_1e21_V_per_m2": 2.88, "asymmetry": 0.79}, "Ag5": {"Vzz_1e21_V_per_m2": 3.58, "asymmetry": 0.72}, "Ga": {"Vzz_1e21_V_per_m2": 4.82, "asymmetry": 0.41, "Vzz_axis": "at 71° to its shortest bond (to Ag)", "isotope": "69Ga", "quadrupole_coupling_size_MHz": 19.9, "highest_NQR_line_MHz": 10.2}, "Sn": {"Vzz_1e21_V_per_m2": 2.82, "asymmetry": 0.58}}}, "structure": {"cell": {"a": 4.475, "b": 13.255, "c": 6.697}, "sites": [["Ag", "2a", 0, 0, 0], ["Ag", "2b", 0, 0.5, 0.2287], ["Ag", "4d", 0, 0.1661, 0.7181], ["Ag", "4d", 0, 0.1945, 0.1837], ["Ag", "4d", 0, 0.3609, 0.9127], ["Ga", "4d", 0, 0.3456, 0.4776], ["Sn", "2a", 0, 0, 0.4267]], "relaxed_in": "r²SCAN", "starting_structure": "a calculated one from the Alexandria database"}, "ground_state": {"method": "r²SCAN", "program": "dft", "energy_above_hull_meV_per_atom": 50, "magnetic_order": "none"}, "notes_on_the_results": {"notes": ["By Löwdin's projections, Ga's p orbital along the axis of Vzz holds 0.81 electrons, and the two across it 0.95 each on average. These counts move charge from anions to cations, so they compare only between sites with like neighbours, and to about 0.03 electron. In our tests an imbalance of under 0.2 electron followed the gradient poorly.", "At Ag1, Ag2, Ag3, Ag4, Ag5 and Sn, a coarser mesh of k-points may change the gradient by up to a quarter, or by 0.04 × 10²¹ V/m² where it is small.", "Where the asymmetry is near 1, Vzz's sign and axis say little.", "The remaining notes are on the crystal's structure and ground state.", "The crystal's relaxation began in space group C2 with 11 atoms in the primitive cell, and ended within 0.03 Å of the higher symmetry of space group Imm2."]}, "run_times": {"this_property": ["r²SCAN single point with electric field gradients (11 atoms, 960 k-points): 27 s on 16 vCPUs (AMD EPYC).", "r²SCAN single point with electric field gradients (11 atoms, 480 k-points): 80 s on 4 vCPUs (Intel Xeon).", "r²SCAN single point (11 atoms, 432 k-points): 95 s on 4 vCPUs (Intel Xeon).", "Together these used 19 vCPU-minutes."]}}